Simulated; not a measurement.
{"conductor": "Al3Sc (L12)", "space_group": "Pm-3m (221)", "shape": "a free-standing wire along [110]", "atoms_in_the_bare_cut's_repeat": "Al48Sc16", "nominal_diameter_nm_at_r²SCAN's_lattice": 1.55, "series": ["The wires of Al3Sc (L12) along [110]"], "about": "The ballistic conductance counts the channels that are open along the current, with the atoms at rest. It's the most that this perfect periodic structure could pass, with ideal contacts, and isn't a resistivity: a real line conducts far less once it's longer than a mean free path, and roughness can scatter its surface's states most.", "method": "Plane-wave PAW DFT in VASP, in r²SCAN, PBEsol and RPBE, at 450 eV, with the datasets Al and Sc_sv, about 11 Å of vacuum and no dipole correction. The structure is r²SCAN's, and in PBEsol and RPBE it's scaled evenly to that method's own bulk volume, without being relaxed again. The self-consistent run, which gives the work function, has a Gaussian smearing of 0.06 eV, and k-points that span 60 Å or more. In its fixed potential we took the bands and their slopes at 33 k-points in r²SCAN, on a mesh that is 3 times as fine near the Fermi level. Our own script then continued each level linearly across its cell of that mesh, found the chemical potential at 300 K, and averaged the number of open channels over the electrons' energies. The bulk's values are calculated likewise, along the same direction. The nominal diameter and cross-section are those of a cylinder that holds the conductor's atoms at the bulk's mean volume for an atom. The excess energy is at 0 K, over as much of the bulk crystal as its atoms make. 1 fΩ m² is 10⁻¹⁵ Ω m², and one quantum is 77.5 µS.", "structure_found_by": "Of the round cuts of about this diameter through the crystal, we took the one that breaks the fewest bonds for its girth and keeps near the formula, by a count of bonds and not by DFT. It keeps r²SCAN's bulk lattice along its axis, in the shortest repeat. PBEsol relaxed all its atoms, both as cut and from a shaken start with no symmetry. The shaken one ended no lower, to within 16 meV, so r²SCAN then relaxed the other. Longer repeats and other packings weren't searched, so it needn't be the lowest form, and a real wire might reconstruct or break up. r²SCAN's relaxation has 0.1 eV of smearing, and k-points that span 40 Å or more. With those it also tried a start with parallel moments and one with mixed signs. No moment of 0.1 μB stayed that lowers the cell by 3 meV, so the final runs start with no spin.", "tests": "Our sums gave free electrons' exact conductance within 1% in one, two and three dimensions, but they can miscount at a node or a small gap, usually upwards, unless the mesh there is very fine. Several metals' bulk conductances are within about 1% of those that a second code, our DFT code, gave by another method, and CoSi's and CuAl2's within 3%. A finer mesh moved most tested bulks' by at most about 1%. In six wires, of Cu, Ru, Mo, NiAl, CoSi and NbAs, a cutoff of 600 eV, 5 Å more vacuum or denser k-points in the self-consistent run moved r²SCAN's conductance by at most 1.3%, its excess energy by 0.2% and its work function by 0.09 eV (2%). Two other settings matter more. ", "lab_check": "The conductance hasn't been checked against measurements. The work functions missed our check, on 24 clean faces of ten elements, in films of 1.5 nm or more, against Derry, Kern and Worth's recommended values (as arXiv:1902.07811 quotes them). On average r²SCAN's were 0.28 eV (5.9%) off, PBEsol's 0.20 eV (4.2%) and RPBE's 0.41 eV (8.7%), mostly too low, where our mark was 5%. Their changes between faces were 38 to 43% off, against a mark of 35%, though about 89% had the right sign.", "results": {"r²SCAN": {"ballistic_conductance_along": {"[110]": {"in_quanta_of_2e2_over_h": 7.19, "per_area_of_the_cross_section_per_fOhm_m2": 0.295, "the_bulk's_per_fOhm_m2": 0.571, "over_the_bulk's": 0.516, "quanta_with_the_chemical_potential_shifted_by_eV": {"-0.2": 9.45, "-0.1": 6.56, "+0.1": 8.57, "+0.2": 6.99}, "conductivity_over_the_bulk's_if_all_states_had_one_lifetime": 0.219}}, "density_of_states_at_the_chemical_potential_per_eV_and_atom_of_the_conductor": 0.423, "the_bulk's_density_of_states": 0.291, "work_function_eV": 3.97, "excess_energy_eV_per_atom": 0.419, "excess_energy_per_nominal_surface_J_m2": 1.52}, "PBEsol": {"lengths_scaled_by": 0.9967, "ballistic_conductance_along": {"[110]": {"in_quanta_of_2e2_over_h": 7.09, "per_area_of_the_cross_section_per_fOhm_m2": 0.293, "the_bulk's_per_fOhm_m2": 0.576, "over_the_bulk's": 0.508, "quanta_with_the_chemical_potential_shifted_by_eV": {"-0.2": 9.79, "-0.1": 6.9, "+0.1": 8.18, "+0.2": 6.99}, "conductivity_over_the_bulk's_if_all_states_had_one_lifetime": 0.203}}, "density_of_states_at_the_chemical_potential_per_eV_and_atom_of_the_conductor": 0.489, "the_bulk's_density_of_states": 0.31, "work_function_eV": 3.97, "excess_energy_eV_per_atom": 0.433, "excess_energy_per_nominal_surface_J_m2": 1.59}, "RPBE": {"lengths_scaled_by": 1.0122, "ballistic_conductance_along": {"[110]": {"in_quanta_of_2e2_over_h": 7.33, "per_area_of_the_cross_section_per_fOhm_m2": 0.293, "the_bulk's_per_fOhm_m2": 0.562, "over_the_bulk's": 0.522, "quanta_with_the_chemical_potential_shifted_by_eV": {"-0.2": 9.72, "-0.1": 7.34, "+0.1": 8.58, "+0.2": 7.04}, "conductivity_over_the_bulk's_if_all_states_had_one_lifetime": 0.216}}, "density_of_states_at_the_chemical_potential_per_eV_and_atom_of_the_conductor": 0.49, "the_bulk's_density_of_states": 0.328, "work_function_eV": 3.84, "excess_energy_eV_per_atom": 0.358, "excess_energy_per_nominal_surface_J_m2": 1.27}}, "agreement_on_the_conductance_per_area": {"[110]": {"range_across_methods_as_percent_of_their_mean": 1, "it_is": "below the bulk's in every method"}}, "inside_the_wire": {"about": "In r²SCAN. The shares of the conductance along [110] weigh each state by its projections on the atoms' spheres, which favour d orbitals.", "a_bond_joins_atoms_of_the_ideal_cut_within_A": 3.47, "percent_of_the_bulk's_bonds_lost": 17, "mean_change_in_a_bond's_length_percent": -0.2, "widest_distance_across_between_nuclei_A": 14.7, "percent_of_atoms_that_lost_a_bond": 53, "percent_of_the_conductance_on_those": 66}, "structure_in_r²SCAN": {"repeat_A": [[5.7793, 0.0, 0.0]], "currents'_directions": {"[110]": [1.0, 0.0, 0.0]}, "atoms_A": [["Sc", 0.0, 6.65, 9.962], ["Al", 2.89, 6.65, 9.964], ["Al", 4.336, 8.075, 12.008], ["Al", 1.443, 5.225, 12.008], ["Al", 1.443, 8.075, 12.008], ["Al", 4.336, 5.225, 12.008], ["Sc", 0.0, 6.65, 14.045], ["Al", 2.89, 6.65, 14.074], ["Sc", 2.89, 9.542, 9.954], ["Sc", 2.89, 3.758, 9.954], ["Al", 0.0, 9.537, 9.957], ["Al", 0.0, 3.763, 9.957], ["Al", 4.369, 8.145, 7.951], ["Al", 1.41, 5.155, 7.951], ["Al", 1.41, 8.145, 7.951], ["Al", 4.369, 5.155, 7.951], ["Sc", 2.89, 9.51, 14.043], ["Sc", 2.89, 3.79, 14.043], ["Al", 0.0, 9.521, 14.102], ["Al", 0.0, 3.779, 14.102], ["Al", 1.486, 10.957, 12.013], ["Al", 4.294, 2.343, 12.013], ["Al", 4.294, 10.957, 12.013], ["Al", 1.486, 2.343, 12.013], ["Al", 4.367, 8.11, 16.118], ["Al", 1.412, 5.19, 16.118], ["Al", 1.412, 8.11, 16.118], ["Al", 4.367, 5.19, 16.118], ["Sc", 0.0, 6.65, 5.96], ["Al", 2.89, 6.65, 6.062], ["Al", 1.418, 11.107, 7.821], ["Al", 4.361, 2.193, 7.821], ["Al", 4.361, 11.107, 7.821], ["Al", 1.418, 2.193, 7.821], ["Sc", 0.0, 12.37, 9.966], ["Sc", 0.0, 0.93, 9.966], ["Al", 2.89, 12.572, 9.97], ["Al", 2.89, 0.728, 9.97], ["Sc", 2.89, 9.56, 5.96], ["Sc", 2.89, 3.74, 5.96], ["Al", 0.0, 9.652, 5.831], ["Al", 0.0, 3.648, 5.83], ["Sc", 0.0, 12.337, 14.064], ["Sc", 0.0, 0.963, 14.063], ["Al", 2.89, 12.536, 14.075], ["Al", 2.89, 0.764, 14.074], ["Al", 1.443, 11.012, 16.2], ["Al", 4.336, 2.288, 16.2], ["Al", 4.336, 11.012, 16.2], ["Al", 1.443, 2.288, 16.2], ["Sc", 0.0, 6.65, 18.21], ["Al", 2.89, 6.65, 17.996], ["Al", 4.303, 13.655, 12.026], ["Al", 1.476, -0.355, 12.026], ["Al", 1.476, 13.655, 12.026], ["Al", 4.303, -0.355, 12.026], ["Sc", 2.89, 9.464, 18.148], ["Sc", 2.89, 3.836, 18.148], ["Al", 0.0, 9.627, 18.052], ["Al", 0.0, 3.673, 18.052], ["Al", 4.194, 8.006, 4.024], ["Al", 1.585, 5.295, 4.024], ["Al", 1.585, 8.006, 4.024], ["Al", 4.194, 5.295, 4.024]]}, "run_times": ["r²SCAN relaxation of a bulk crystal, in VASP (4 atoms): 21 s on 16 vCPUs (AMD EPYC).", "r²SCAN bands of a bulk crystal, in VASP (4 atoms): 249 s on 32 vCPUs (Intel Xeon).", "PBEsol relaxation of a bulk crystal, in VASP, 2 runs (4 atoms): 11 to 19 s each on 16 vCPUs (AMD EPYC).", "PBEsol bands of a bulk crystal, in VASP (4 atoms): 132 s on 32 vCPUs (AMD EPYC).", "RPBE relaxation of a bulk crystal, in VASP, 2 runs (4 atoms): 11 to 17 s each on 16 vCPUs (AMD EPYC).", "RPBE bands of a bulk crystal, in VASP (4 atoms): 50 s on 32 vCPUs (AMD EPYC).", "PBEsol relaxation of a wire, in VASP, 2 runs (64 atoms): 2,179 to 2,930 s each on 32 vCPUs (AMD EPYC).", "r²SCAN relaxation of a wire, in VASP (64 atoms): 3,616 s on 32 vCPUs (AMD EPYC).", "r²SCAN single point of a wire, in VASP, 2 runs (64 atoms): 3,041 to 3,375 s each on 32 vCPUs (AMD EPYC).", "r²SCAN bands of a wire, in VASP (64 atoms): 6,347 s on 32 vCPUs (AMD EPYC).", "r²SCAN single point of a bulk crystal, in VASP (4 atoms): 244 s on 16 vCPUs (AMD EPYC).", "PBEsol bands of a wire, in VASP (64 atoms): 5,933 s on 32 vCPUs (Intel Xeon).", "PBEsol single point of a bulk crystal, in VASP (4 atoms): 46 s on 16 vCPUs (AMD EPYC).", "RPBE bands of a wire, in VASP (64 atoms): 4,475 s on 32 vCPUs (AMD EPYC).", "RPBE single point of a bulk crystal, in VASP (4 atoms): 81 s on 16 vCPUs (AMD EPYC)."]}